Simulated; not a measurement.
{"formula": "TaPd6Ag3", "space_group": "P2_1/m", "property": "electric field gradients and quadrupole couplings", "method": {"name": "r²SCAN", "program": "our DFT code", "known_error": "In our tests on 74 crystals, 83 quadrupole couplings of various elements lay typically 10% from the measured ones, and within 25% four times in five, though small ones can be far off."}, "notes": ["The gradients are for atoms at rest. Vzz is the tensor's principal value of largest size. A coupling is the size of eQVzz/h, for the isotope's tabulated quadrupole moment Q (Stone, IAEA, INDC(NDS)-0833, 2021). A site's number counts its element's sites in the structure's order.", "Spin–orbit coupling is left out, which can move the gradients at and beside Ta. In our tests it moved some heavy elements' by next to nothing, and Bi's in Bi₂Se₃ by over half."], "caution": "Some of these results are doubtful; see the notes after them.", "structure": {"cell": {"a": 8.753, "b": 4.031, "c": 9.008, "beta": 92.31}, "sites": [["Ta", "2e", 0.0634, 0.25, 0.3732], ["Pd", "2e", 0.1328, 0.25, 0.6851], ["Pd", "2e", 0.3464, 0.25, 0.302], ["Pd", "2e", 0.5511, 0.25, 0.8997], ["Pd", "2e", 0.7713, 0.25, 0.5018], ["Pd", "2e", 0.8479, 0.25, 0.7978], ["Pd", "2e", 0.9518, 0.25, 0.1029], ["Ag", "2e", 0.2503, 0.25, 0.9965], ["Ag", "2e", 0.4494, 0.25, 0.5996], ["Ag", "2e", 0.6519, 0.25, 0.2024]], "relaxed_in": "r²SCAN", "starting_structure": "a calculated one from the Alexandria database"}, "values": {"sites": {"Ta": {"Vzz_1e21_V_per_m2": 4.07, "asymmetry": 0.15, "isotope": "181Ta", "quadrupole_coupling_size_MHz": 312, "highest_NQR_line_MHz": 66.6}, "Pd1": {"Vzz_1e21_V_per_m2": -6.61, "asymmetry": 0.68, "Vzz_axis": "at 74° to its shortest bond (to Ta)", "isotope": "105Pd", "quadrupole_coupling_size_MHz": 106, "highest_NQR_line_MHz": 29.4}, "Pd2": {"Vzz_1e21_V_per_m2": 9.85, "asymmetry": 0.12, "Vzz_axis": "along its bonds to Ag and Ta", "isotope": "105Pd", "quadrupole_coupling_size_MHz": 157, "highest_NQR_line_MHz": 47.0}, "Pd3": {"Vzz_1e21_V_per_m2": 2.07, "asymmetry": 0.14, "Vzz_axis": "at 38° to its shortest bond (to Pd)", "isotope": "105Pd", "quadrupole_coupling_size_MHz": 33.0, "highest_NQR_line_MHz": 9.85}, "Pd4": {"Vzz_1e21_V_per_m2": -6.23, "asymmetry": 0.62, "Vzz_axis": "at 75° to its shortest bond (to Ta)", "isotope": "105Pd", "quadrupole_coupling_size_MHz": 99.4, "highest_NQR_line_MHz": 28.0}, "Pd5": {"Vzz_1e21_V_per_m2": -6.94, "asymmetry": 0.37, "Vzz_axis": "at 87° to its shortest bond (to Ta)", "isotope": "105Pd", "quadrupole_coupling_size_MHz": 111, "highest_NQR_line_MHz": 32.4}, "Pd6": {"Vzz_1e21_V_per_m2": 9.33, "asymmetry": 0.04, "Vzz_axis": "along its bonds to Pd and Ta", "isotope": "105Pd", "quadrupole_coupling_size_MHz": 149, "highest_NQR_line_MHz": 44.6}, "Ag1": {"Vzz_1e21_V_per_m2": -1.71, "asymmetry": 0.77}, "Ag2": {"Vzz_1e21_V_per_m2": -2.26, "asymmetry": 0.51}, "Ag3": {"Vzz_1e21_V_per_m2": -1.34, "asymmetry": 0.79}}}, "ground_state": {"method": "r²SCAN", "program": "our DFT code", "energy_above_hull_meV_per_atom": 40, "magnetic_order": "none"}, "notes_on_the_results": {"notes": ["By Löwdin's projections, Pd2's d orbitals hold 9.38 electrons, and dxy + dx²−y² − (dxz + dyz)/2 − dz² is +0.15, with z along the axis of Vzz; Pd5's d orbitals hold 9.28 electrons, and dxy + dx²−y² − (dxz + dyz)/2 − dz² is −0.09, with z along the axis of Vzz; Pd6's d orbitals hold 9.37 electrons, and dxy + dx²−y² − (dxz + dyz)/2 − dz² is +0.17, with z along the axis of Vzz. These counts move charge from anions to cations, so they compare only between sites with like neighbours, and to about 0.03 electron. A positive imbalance makes Vzz more positive, but uneven p orbitals, which aren't counted, often outweigh it.", "The gradient at Pd1, Pd2, Pd3, Pd4, Pd5 and Pd6 is what is left of large parts that cancel. In our repeats of gradients over 0.3 × 10²¹ V/m² that passed our other checks, our DFT code's and VASP's sizes differed by over a quarter at 3 of 36 sites of Pd and 12 of 55 of Pt.", "At Ta, Ag1, Ag2 and Ag3, a coarser mesh of k-points may change the gradient by up to a quarter, or by 0.04 × 10²¹ V/m² where it is small."]}, "run_times": {"this_property": ["Our DFT code, r²SCAN single point with electric field gradients, 2 runs (20 atoms): 30 s (300 k-points) and 99 s (616 k-points) on 16 vCPUs (Intel Xeon).", "Our DFT code, r²SCAN single point (20 atoms, 300 k-points): 23 s on 16 vCPUs (AMD EPYC).", "Together these used 41 vCPU-minutes."]}}